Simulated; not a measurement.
{"material": "amorphous SiO₂/largely crystalline HfO₂ with an oxide layer of Rb", "family": "dipole layers between amorphous silica and largely crystalline hafnia", "design": {"dopant": "Rb", "codopant": null, "share": 50}, "added_cations_1e14_per_cm2": {"Rb": 7.26}, "method": "Learned potentials made this structure. NEP89 quenched the two films, and PET-MAD relaxed them, and then, with every mass set to 25 u, melted the middle of the stack at 5000 K, held it at 3200 K for 4.5 ps, cooled it to 1400 K in 9 ps and then to 100 K, and relaxed it. r²SCAN at 500 eV (PAW, Γ point, dipole correction) then relaxed it for up to 12 steps, towards 0.12 eV/Å. Atoms tagged 0 stayed where the potentials put them, and those tagged 2 moved as one body. The undoped stacks' and crystalline oxides' values were calculated beforehand in the DFT code, with the same PAW files. A threshold shift is the vacuum step of a blank, which is the same stack with a layer of HfO₂, less this stack's.", "check_against_measurements": "This method missed its check: for six elements, differences between mean shifts were 0.32 V off, where 0.25 was allowed and predicting no change gives 0.44. That supports a large change's direction, and not its size. The other quantities are unchecked. No measured shift was compared for Rb.", "limits": "There is no silicon channel, gate metal or fixed charge, and the layer was put at the interface by hand. The potentials have no explicit long-range electrostatics. PET-MAD's energies favour large dipoles more than r²SCAN's do, so it probably exaggerates differences between layers. The slab's free faces can set its gap. The melt's height is fixed by an assumed volume for each oxide, which the added thickness mostly repeats.", "note": "This is one small glass. Its step scatters from glass to glass by 0.6 to 1.2 V, depending on the layer, so only the mean of many is a prediction. A state's shares are as the DFT code divides it among the atoms, and another division would give other shares.", "zero_of_the_shifts": "The blank only adds HfO₂ to HfO₂, which should shift nothing, yet its vacuum step lies 0.26 ± 0.05 V from that of the stack with no layer, for an unknown cause. So the zero of these shifts is unsure by about that much, and those from the blank were mostly more negative than the measured ones.", "threshold_shift_of_all_cells_V": {"mean": -2.166, "standard_error": 0.126, "cells": 112, "mean_from_the_stack_with_no_layer": -1.906}, "r2SCAN": {"vacuum_step_hafnia_less_silica_eV": 3.491, "slab_gap_eV": 1.049, "highest_filled_state_shares": {"O": 0.95, "Si": 0.0, "Hf": 0.05, "Rb": 0.0}, "lowest_empty_state_shares": {"O": 0.66, "Si": 0.3, "Hf": 0.0, "Rb": 0.05}, "threshold_shift_V": -5.076, "largest_force_left_eV_per_angstrom": 0.056, "dopants": {"Rb": {"effective_coordination_number": 3.97, "oxygen_bond_angstrom": 2.768, "share_of_its_oxygens_on_Si": 0.59, "share_of_its_oxygens_on_Hf": 0.41}}, "Si_O_Si_bridges": 46, "oxygens_on_one_Si": 4, "O_O_bonds": 0}, "structure_from_the_learned_potentials": {"cell_angstrom": [10.5, 10.5, 29.0], "elements": "O O Si O O O O Si O O O Si O O O Si O Si Si O O O O O O O Si O Si Si O O O Si O O Si O Si O Si O O O O Si O O Si O Si O O O O Si O O Si O O Si Si O O Si Si O Si Si O O O Hf O Hf O Hf Hf Hf Hf Hf O O O O O Hf O O O O O O O Hf O Hf O Hf O Hf O O Hf O Hf O Hf O O O Hf O O O O Hf O O O O O Hf O Hf Hf O O O Hf O Hf O O O O Hf O Hf O O O O Rb Rb Rb O O Rb Rb O O Rb Rb Rb", "tags": "011101100111100111110100110110010101000001100110000011000111101100001101111222121222221211121211222122211122121111222122121211211211111122222121111111111111", "positions_angstrom": [[8.967, 6.445, 8.048], [9.9, 10.46, 12.502], [2.325, 2.875, 11.593], [4.961, 6.879, 9.518], [9.405, 0.626, 7.934], [8.401, 6.291, 12.302], [9.24, 4.938, 10.182], [9.169, 3.607, 6.179], [5.308, 5.463, 5.22], [5.469, 2.749, 13.237], [7.776, 8.939, 12.406], [7.493, 7.475, 11.712], [3.539, 7.881, 11.555], [7.286, 8.563, 7.812], [1.901, 3.538, 7.461], [0.739, 0.39, 11.678], [8.351, 0.041, 10.365], [2.075, 4.33, 8.886], [9.581, 10.356, 9.325], [2.79, 9.46, 9.528], [4.008, 9.13, 7.301], [3.667, 4.633, 8.868], [6.119, 5.39, 7.653], [0.86, 5.498, 8.721], [4.59, 10.273, 11.256], [7.541, 1.152, 12.683], [3.455, 10.267, 8.296], [7.6, 3.748, 11.923], [3.239, 9.376, 11.102], [6.698, 5.622, 6.101], [3.082, 10.198, 5.139], [0.416, 0.315, 10.084], [2.336, 0.606, 7.472], [8.336, 10.414, 12.001], [7.866, 4.524, 5.754], [1.131, 1.868, 12.098], [9.377, 0.523, 6.307], [7.292, 7.122, 5.745], [1.704, 3.716, 5.858], [3.676, 7.601, 5.005], [1.979, 0.696, 5.878], [1.964, 9.862, 11.996], [5.947, 7.145, 11.928], [3.804, 6.419, 7.185], [4.608, 0.813, 8.819], [4.153, 3.508, 14.066], [6.064, 1.978, 10.736], [8.884, 2.026, 5.855], [8.414, 7.812, 8.722], [9.402, 3.874, 7.764], [4.685, 5.792, 8.376], [0.396, 0.261, 5.73], [1.683, 3.731, 10.334], [3.715, 2.528, 15.242], [2.661, 4.949, 5.296], [9.754, 5.168, 8.669], [0.123, 4.007, 5.497], [10.072, 4.324, 12.728], [6.637, 2.49, 12.185], [3.955, 5.312, 11.456], [7.772, 7.581, 10.139], [7.172, 8.71, 6.178], [8.894, 4.76, 11.808], [3.403, 1.98, 10.798], [8.358, 9.813, 5.809], [4.127, 9.036, 5.684], [3.829, 6.07, 5.602], [2.122, 2.226, 5.302], [4.603, 6.653, 11.123], [4.723, 1.185, 10.412], [5.762, 9.239, 5.512], [9.721, 8.777, 8.897], [7.414, 4.386, 20.255], [7.465, 3.046, 18.345], [0.434, 1.631, 20.221], [3.901, 9.363, 22.46], [0.399, 5.482, 23.94], [2.148, 1.527, 23.563], [3.918, 8.383, 18.34], [7.396, 4.119, 22.47], [5.675, 5.75, 19.788], [2.149, 6.779, 23.568], [9.139, 5.529, 21.988], [7.401, 7.927, 23.995], [9.136, 0.279, 21.977], [0.398, 7.925, 23.991], [3.891, 9.642, 20.234], [0.398, 4.116, 22.465], [2.136, 4.39, 18.362], [2.002, 9.646, 18.362], [7.404, 9.611, 20.349], [5.651, 8.249, 22.179], [7.487, 2.935, 16.451], [2.148, 5.528, 21.985], [5.587, 4.379, 18.312], [0.353, 8.317, 18.791], [7.396, 2.674, 23.992], [7.398, 9.365, 22.46], [9.145, 3.003, 22.176], [9.11, 5.706, 19.84], [9.148, 8.249, 22.176], [0.397, 9.364, 22.462], [7.393, 0.232, 23.934], [0.396, 4.368, 20.359], [7.42, 8.338, 18.771], [0.375, 9.606, 20.357], [9.144, 1.528, 23.562], [5.647, 3.002, 22.179], [2.176, 0.482, 19.856], [5.65, 5.531, 21.986], [2.144, 1.912, 18.288], [5.499, 1.879, 18.264], [0.428, 3.07, 18.812], [3.878, 1.672, 20.165], [3.9, 0.229, 23.933], [2.15, 3.0, 22.173], [0.399, 2.672, 23.986], [9.165, 0.525, 19.81], [5.646, 0.28, 21.975], [3.899, 7.924, 23.99], [5.831, 7.134, 18.179], [2.149, 8.249, 22.176], [7.404, 6.908, 20.178], [5.65, 6.778, 23.573], [7.42, 1.58, 19.878], [3.905, 3.089, 18.726], [5.646, 1.525, 23.563], [9.126, 7.14, 18.28], [3.896, 4.359, 20.328], [0.39, 0.232, 23.933], [5.63, 0.511, 19.81], [9.374, 1.865, 18.241], [2.155, 5.806, 19.831], [9.148, 9.61, 18.349], [5.751, 9.642, 18.319], [9.26, 4.362, 18.331], [7.395, 5.482, 23.95], [9.147, 6.78, 23.572], [3.895, 2.672, 23.992], [3.899, 4.116, 22.467], [2.146, 0.277, 21.98], [4.48, 5.008, 14.466], [3.898, 5.482, 23.942], [3.915, 6.847, 19.859], [9.542, 2.557, 14.756], [1.531, 6.067, 12.403], [2.33, 5.701, 16.024], [3.732, 8.504, 16.454], [1.965, 7.144, 18.255], [6.766, 5.424, 15.947], [2.235, 0.339, 15.906], [2.86, 3.506, 12.944], [0.361, 6.876, 20.195], [1.177, 7.826, 7.15], [4.866, 7.713, 14.355], [5.874, 0.875, 15.803]]}, "structure_after_r2SCAN": {"cell_angstrom": [10.5, 10.5, 29.0], "elements": "O O Si O O O O Si O O O Si O O O Si O Si Si O O O O O O O Si O Si Si O O O Si O O Si O Si O Si O O O O Si O O Si O Si O O O O Si O O Si O O Si Si O O Si Si O Si Si O O O Hf O Hf O Hf Hf Hf Hf Hf O O O O O Hf O O O O O O O Hf O Hf O Hf O Hf O O Hf O Hf O Hf O O O Hf O O O O Hf O O O O O Hf O Hf Hf O O O Hf O Hf O O O O Hf O Hf O O O O Rb Rb Rb O O Rb Rb O O Rb Rb Rb", "tags": "011101100111100111110100110110010101000001100110000011000111101100001101111222121222221211121211222122211122121111222122121211211211111122222121111111111111", "positions_angstrom": [[8.967, 6.445, 8.048], [9.904, 10.399, 12.461], [2.328, 2.874, 11.59], [4.937, 6.883, 9.51], [9.405, 0.626, 7.934], [8.401, 6.246, 12.286], [9.237, 4.926, 10.164], [9.169, 3.607, 6.179], [5.308, 5.463, 5.22], [5.529, 2.766, 13.178], [7.757, 8.884, 12.39], [7.476, 7.411, 11.704], [3.54, 7.881, 11.564], [7.286, 8.563, 7.812], [1.901, 3.538, 7.461], [0.738, 0.386, 11.671], [8.34, 0.004, 10.353], [2.079, 4.328, 8.898], [9.579, 10.357, 9.331], [2.804, 9.44, 9.519], [4.008, 9.13, 7.301], [3.68, 4.605, 8.815], [6.119, 5.39, 7.653], [0.86, 5.498, 8.721], [4.594, 10.275, 11.245], [7.528, 1.085, 12.657], [3.455, 10.267, 8.296], [7.73, 3.672, 11.901], [3.247, 9.371, 11.108], [6.698, 5.622, 6.101], [3.082, 10.198, 5.139], [0.421, 0.32, 10.066], [2.336, 0.606, 7.472], [8.334, 10.357, 11.996], [7.866, 4.524, 5.754], [1.128, 1.864, 12.075], [9.377, 0.523, 6.307], [7.292, 7.122, 5.745], [1.704, 3.716, 5.858], [3.676, 7.601, 5.005], [1.979, 0.696, 5.878], [1.968, 9.866, 11.974], [5.931, 7.058, 11.914], [3.804, 6.419, 7.185], [4.608, 0.813, 8.819], [4.252, 3.556, 14.013], [6.087, 1.981, 10.712], [8.884, 2.026, 5.855], [8.414, 7.812, 8.722], [9.402, 3.874, 7.764], [4.685, 5.792, 8.376], [0.396, 0.261, 5.73], [1.673, 3.689, 10.306], [3.864, 2.647, 15.25], [2.661, 4.949, 5.296], [9.754, 5.168, 8.669], [0.123, 4.007, 5.497], [10.216, 4.383, 12.68], [6.709, 2.464, 12.165], [3.844, 5.299, 11.331], [7.761, 7.554, 10.127], [7.172, 8.71, 6.178], [8.983, 4.743, 11.81], [3.401, 1.976, 10.771], [8.358, 9.813, 5.809], [4.127, 9.036, 5.684], [3.829, 6.07, 5.602], [2.122, 2.226, 5.302], [4.561, 6.636, 11.125], [4.736, 1.194, 10.417], [5.762, 9.239, 5.512], [9.716, 8.78, 8.882], [7.582, 4.264, 20.302], [7.623, 2.933, 18.5], [0.601, 1.52, 20.318], [4.071, 9.245, 22.557], [0.569, 5.364, 24.037], [2.318, 1.409, 23.66], [4.08, 8.272, 18.455], [7.566, 4.001, 22.567], [5.837, 5.639, 19.896], [2.319, 6.661, 23.665], [9.309, 5.411, 22.086], [7.571, 7.809, 24.092], [9.307, 0.161, 22.074], [0.569, 7.807, 24.088], [4.065, 9.52, 20.298], [0.568, 3.998, 22.562], [2.314, 4.266, 18.484], [2.184, 9.53, 18.448], [7.569, 9.502, 20.432], [5.822, 8.131, 22.276], [7.601, 2.864, 16.569], [2.318, 5.41, 22.082], [5.716, 4.27, 18.409], [0.519, 8.196, 18.893], [7.566, 2.556, 24.09], [7.568, 9.247, 22.557], [9.315, 2.885, 22.274], [9.283, 5.592, 19.935], [9.318, 8.131, 22.273], [0.568, 9.246, 22.559], [7.563, 0.114, 24.032], [0.561, 4.269, 20.449], [7.588, 8.217, 18.876], [0.548, 9.5, 20.434], [9.314, 1.41, 23.66], [5.817, 2.884, 22.276], [2.342, 0.358, 19.966], [5.82, 5.413, 22.084], [2.324, 1.788, 18.382], [5.661, 1.763, 18.38], [0.605, 2.95, 18.936], [4.043, 1.548, 20.293], [4.07, 0.111, 24.03], [2.32, 2.882, 22.271], [0.569, 2.554, 24.083], [9.337, 0.401, 19.911], [5.816, 0.162, 22.072], [4.069, 7.806, 24.088], [6.002, 7.009, 18.255], [2.319, 8.131, 22.273], [7.57, 6.79, 20.274], [5.82, 6.66, 23.67], [7.593, 1.466, 19.978], [4.066, 2.968, 18.886], [5.816, 1.407, 23.66], [9.291, 7.017, 18.372], [4.07, 4.272, 20.437], [0.56, 0.114, 24.03], [5.801, 0.38, 19.918], [9.541, 1.752, 18.328], [2.316, 5.694, 19.952], [9.31, 9.492, 18.437], [5.919, 9.529, 18.393], [9.449, 4.247, 18.406], [7.565, 5.364, 24.048], [9.317, 6.662, 23.669], [4.065, 2.554, 24.09], [4.069, 3.998, 22.564], [2.316, 0.159, 22.077], [4.57, 5.094, 14.251], [4.068, 5.364, 24.039], [4.087, 6.748, 19.937], [9.838, 2.831, 15.351], [1.817, 6.041, 13.028], [2.799, 5.611, 16.273], [3.9, 8.357, 16.522], [2.139, 7.03, 18.366], [6.753, 5.271, 16.106], [2.469, 0.277, 16.083], [2.916, 3.459, 12.931], [0.522, 6.773, 20.291], [1.267, 7.843, 7.354], [5.356, 7.819, 14.583], [5.992, 0.891, 15.913]]}, "run_times": ["melt and quench of 2 cells with the learned potential PET-MAD, 64 runs (156 atoms): 2,021 to 5,232 s each on 4 vCPUs (AMD EPYC, Intel Xeon).", "r²SCAN relaxation, 121 runs (156 atoms): 140 to 1,164 s each on 16 vCPUs (AMD EPYC, Intel Xeon).", "HSE06 single point, 4 runs (156 atoms): 389 to 1,005 s each on 16 vCPUs (AMD EPYC, Intel Xeon)."]}